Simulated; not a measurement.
{"formula": "LaTaSi3", "space_group": "P6_3/mmc", "property": "Bader charges", "method": {"name": "r²SCAN, with Bader's analysis of the density", "program": "our DFT code", "known_error": "In our tests on over 100 crystals, our DFT code's and VASP's mean charges of an element differed by 0.01 e in the median, and by about 0.3 e at most, in perchlorates, where our DFT code's match a calculation with all the electrons."}, "notes": ["A Bader charge is not an oxidation state: in a salt it's usually smaller, and in an alloy it also counts how the atoms share the space.", "Our own script averages the atoms' charges, and gives any maximum of the density on a bond between two like atoms of a non-metal or metalloid to those atoms.", "Electrons between the atoms, as in an electride, count as an atom's unless the density has a maximum there.", "The values leave out spin–orbit coupling."], "values": {"mean_charges_e": {"La": 1.53, "Ta": 0.83, "Si": -0.78}, "mean_basin_volumes_Å3": {"La": 20.5, "Ta": 16.3, "Si": 20.1}}, "structure": {"cell": {"a": 6.206, "c": 5.812}, "sites": [["La", "2c", "1/3", "2/3", 0.25], ["Ta", "2a", 0, 0, 0], ["Si", "6h", 0.7962, 0.5924, 0.25]], "relaxed_in": "r²SCAN", "starting_structure": "a calculated one from the Alexandria database"}, "ground_state": {"method": "r²SCAN", "program": "our DFT code", "energy_above_hull_meV_per_atom": 15, "magnetic_order": "none"}, "run_times": {"this_property": ["Our DFT code, r²SCAN single point with Bader charges (10 atoms, 576 k-points): 27 s on 4 vCPUs (AMD EPYC)."]}}